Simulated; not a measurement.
{"stack_from_the_bottom_up": "NbSi2(0001) | 7 atomic planes of N-terminated TiN(111) | NbSi2(0001)", "subject": "The electrical resistance and the adhesion of a thin crystalline layer between two conductors, as at the floor of a via in a chip's wiring.", "series": ["Conductors on both sides of 7 atomic planes of N-terminated TiN(111) (what changes is the conductor, and with it the match of the lattices)", "Liners between two crystals of NbSi2(0001) (what changes is the liner, which is one sheet, a film of about 1 nm, or a few such films)"], "method": {"structure": "Plane-wave PAW r²SCAN in our DFT code, at 0 K, with a smooth cutoff centred on 510 eV and no spin–orbit coupling. The slab has 139 atoms and 58 Å², with vacuum beyond it and a dipole correction. Its crystals share one plane lattice, at which each bulk was relaxed along the normal. Each lead's outer planes keep that bulk's spacing, and the upper ones move as one block. The rest was relaxed with 12 k-points in the plane and 0.2 eV of Gaussian smearing, without spin.", "search": "The learned potentials PET-MAD-XS and PET-MAD proposed forms, in 360 relaxations and short anneals. Those varied each crystal's translation and twin, and the number of each lead's atoms at its face (by whole formula units), which come from or go to its bulk. 2 of 2 independent searches ended within 0.01 J/m² of PET-MAD's lowest. r²SCAN relaxed 5 forms, and the lowest that kept both leads' crystals whole is given. The faces, their terminations and orientation, and the repeat were chosen, and not searched. The interfaces were kept sharp, so mixing and reaction weren't tried.", "resistance": "Landauer transmission at zero bias between two semi-infinite perfect crystals, from plane-wave PAW DFT in our DFT code, in r²SCAN, PBEsol and LAK (the meta-GGA of Lebeda, Aschebrock and Kümmel), all on one structure. The junction's potential comes from a slab of 301 atoms, with about 15 Å or more of each crystal, k-points that span 38 Å or more, a Gaussian smearing of 0.1 eV and no search for lower electronic states. Each crystal's potential comes from a bulk run of its own. The plane waves fade out smoothly around 510 eV in r²SCAN, 480 eV in PBEsol and 570 eV in LAK. The conductance per area, G, is averaged over the electrons' energies at 300 K, with the atoms at rest, and is summed over 100 inequivalent k-points in r²SCAN, on a fixed mesh of 14×14. With G₁ and G₂ the perfect crystals' ballistic conductances, the specific resistance is 1/G − (1/G₁ + 1/G₂)/2, a formula that takes the arriving electrons' directions to be randomised. 1 fΩ m² is 10⁻¹⁵ Ω m².", "adhesion": "The work of adhesion parts two materials. A bare lead is left with a perfect, pure face, for which any atoms come from or go to its bulk, and a film stays on its other side. Each half keeps the stack's plane lattice, and was shaken and relaxed by r²SCAN, with no search for reconstructions. The energies are single points with 28 k-points and 0.15 eV of smearing, extrapolated to none, each with a search for lower electronic states, which tries other magnetic orders in r²SCAN only. PBEsol and RPBE use r²SCAN's structures, scaled evenly to their own mean volume of the two leads."}, "checks_and_errors": {"resistance": "This method missed its lab check. On sharp joins of 27 pairs of elemental metals, the main method differed from the resistances measured in cold, mostly sputtered multilayers by a factor of 1.8 on average, with 16 too high, and several off by over threefold. A magnet counted by a quarter of the sum of its two spins' resistances. Without the 4 pairs that mix most in those samples the mean factor was 1.6. Where two pairs' measurements differ by over 75%, it ordered them rightly 83% of the time. Through a layer of h-BN it was many orders of magnitude under the one measurement, whose transferred sheet may not have been in clean contact. We found no usable measurement for a conducting liner, a residue or a compound's join. As a second code, SIESTA with TBtrans repeated 88 of our smaller junctions in PBEsol, on the same structures and by the same formula. Of those, 53 had a liner or residue, and 81 were drawn at random. It gave no result on 2 more. It hadn't finished 2 more. Our DFT code's whole resistance differed from SIESTA's by a median 1.9%, and by at most 17%.", "adhesion": "Works of adhesion missed our lab check, on 12 similar pairs, nearly all with Cu. Clean cells at 0 K differed from the measurements, most of which were made hot, by 99% of their size on average (10 too high).", "our_tests_of_these_stacks": "In 12 stacks, longer leads with refined k-points moved the resistance by under 4%, but by 9% through graphene. In eight, denser k-points moved the work by under 1%. Relaxing 4 Å more of each lead moved the work by up to 3%, and the resistance by up to 4% in six joins and by 5, 9 and 21% through three crystalline films. In 11 such stacks drawn at random, a search of twice the effort from another seed found a form over 0.01 J/m² lower once, by 0.08 J/m². The match matters more: Mo(001) | TiN(001) | Mo(001) had about three times the resistance and twice the adhesion with Mo[100] along TiN[110], atom for atom, as with their cube axes aligned, at 8:9 cells. ", "limits": "The film has no vacancies or grain boundaries, and its atoms are at rest, so it lacks a real film's own resistivity, and its resistance needn't rise with its thickness. A real liner is often amorphous, off its formula or oxidised. A small repeat has no widely spaced misfit dislocations, and fixes the crystals' orientation and strain."}, "layers_in_r²SCAN": {"lower NbSi2": {"crystal": "C40", "surface_cells": 3, "principal_strains_in_the_plane_percent": [-1.6, -1.6], "strain_along_the_normal_percent": 0.6}, "TiN": {"crystal": "rock salt", "surface_cells": 7, "principal_strains_in_the_plane_percent": [3.3, 3.3], "height_from_its_lowest_atom_to_its_highest_A": 7.15, "mean_and_largest_distance_of_an_atom_from_its_crystal's_site_A": [0.06, 0.3], "least_angle_between_its_closest_rows_of_metal_or_Si_atoms_and_those_of_the_crystal_below_deg": 17}, "upper NbSi2": {"crystal": "C40", "surface_cells": 3, "principal_strains_in_the_plane_percent": [-1.6, -1.6], "strain_along_the_normal_percent": 0.6, "least_angle_between_its_closest_rows_of_metal_or_Si_atoms_and_those_of_the_crystal_below_deg": 17}, "atoms_added_to_the_lower_and_the_upper_lead's_perfect_face": [0, 0]}, "resistance": {"by_method": {"r²SCAN": {"specific_resistance_fOhm_m2": 5.39, "conductance_per_fOhm_m2": 0.1218, "perfect_crystal's_ballistic_conductance_per_fOhm_m2": 0.354, "percent_of_channels_reflected": 65.6, "change_in_the_resistance_on_every_other_k_point_percent": -5.8}, "PBEsol": {"specific_resistance_fOhm_m2": 5.12, "conductance_per_fOhm_m2": 0.128, "perfect_crystal's_ballistic_conductance_per_fOhm_m2": 0.372, "percent_of_channels_reflected": 65.6, "program's_estimate_of_the_k_sum's_error_in_the_conductance_percent": 1.0}, "LAK": {"specific_resistance_fOhm_m2": 5.62, "conductance_per_fOhm_m2": 0.1175, "perfect_crystal's_ballistic_conductance_per_fOhm_m2": 0.346, "percent_of_channels_reflected": 66.0, "change_in_the_resistance_on_every_other_k_point_percent": -4.6}}, "range_across_methods_as_percent_of_their_mean": 9.2, "what_it_adds_to_a_via_of_10_by_10_nm_in_r²SCAN_ohm": 53.9}, "adhesion": {"lower NbSi2 | TiN": {"work_of_adhesion_J_m2": {"r²SCAN": 2.65, "PBEsol": 3.3, "RPBE": 2.06}, "work_functions_of_the_parted_faces_in_r²SCAN_eV": {"lower half": 3.99, "upper half": 6.38}}, "TiN | upper NbSi2": {"work_of_adhesion_J_m2": {"r²SCAN": 2.65, "PBEsol": 3.29, "RPBE": 2.05}, "work_functions_of_the_parted_faces_in_r²SCAN_eV": {"lower half": 6.38, "upper half": 3.98}}}, "other_low_forms": [{"r²SCAN_energy_over_the_given_form_J_m2": 0.01, "r²SCAN_specific_resistance_fOhm_m2": 5.36}], "with_copper_for_comparison": {"Cu(111) | 7 atomic planes of N-terminated TiN(111) | Cu(111)": {"specific_resistance_fOhm_m2": {"r²SCAN": 2.62, "PBEsol": 2.2, "LAK": 2.89}, "work_of_adhesion_J_m2": {"r²SCAN": 1.85, "PBEsol": 2.19, "RPBE": 0.94}}}, "bonds_and_charges_in_r²SCAN": {"lower NbSi2 | TiN": {"spacing_of_the_two_first_layers_A": 1.67, "their_ranges_of_heights_A": [0.36, 0.28], "pairs_of_the_two_materials": {"Si-N": {"shortest_A": 1.84, "within_2.18_A": {"per_nm2": 10.4, "mean_A": 1.86}}, "Si-Ti": {"shortest_A": 2.92, "within_3.07_A": {"per_nm2": 10.4, "mean_A": 2.99}}, "Nb-N": {"shortest_A": 2.08, "within_2.59_A": {"per_nm2": 12.1, "mean_A": 2.29}}, "Nb-Ti": {"shortest_A": 2.8, "within_3.48_A": {"per_nm2": 10.4, "mean_A": 3.17}}}, "atoms_at_the_interface": {"lower NbSi2": {"Si": {"atoms": 6, "mean_bader_charge_e": 0.37}, "Nb": {"atoms": 3, "mean_bader_charge_e": 1.15}}, "TiN": {"N": {"atoms": 7, "mean_bader_charge_e": -1.84}}}}, "TiN | upper NbSi2": {"spacing_of_the_two_first_layers_A": 1.67, "their_ranges_of_heights_A": [0.28, 0.35], "pairs_of_the_two_materials": {"N-Si": {"shortest_A": 1.83, "within_2.18_A": {"per_nm2": 10.4, "mean_A": 1.86}}, "N-Nb": {"shortest_A": 2.07, "within_2.59_A": {"per_nm2": 12.1, "mean_A": 2.3}}, "Ti-Si": {"shortest_A": 2.96, "within_3.07_A": {"per_nm2": 10.4, "mean_A": 2.99}}, "Ti-Nb": {"shortest_A": 2.81, "within_3.48_A": {"per_nm2": 12.1, "mean_A": 3.21}}}, "atoms_at_the_interface": {"TiN": {"N": {"atoms": 7, "mean_bader_charge_e": -1.84}}, "upper NbSi2": {"Nb": {"atoms": 3, "mean_bader_charge_e": 1.15}, "Si": {"atoms": 6, "mean_bader_charge_e": 0.37}}}}, "the leads' deeper relaxed planes": {"lower NbSi2": {"Si": {"atoms": 12, "mean_bader_charge_e": -0.43}, "Nb": {"atoms": 6, "mean_bader_charge_e": 0.88}}, "upper NbSi2": {"Nb": {"atoms": 6, "mean_bader_charge_e": 0.88}, "Si": {"atoms": 12, "mean_bader_charge_e": -0.43}}}, "net_bader_charge_e_per_nm2": {"lower NbSi2": 9.9, "TiN": -19.9, "upper NbSi2": 9.9}}, "structure": {"about": "The relaxed slab. Its first 18 atoms and its next 18 are perfect crystal, which the lower and the upper lead continue.", "cell_A": [[8.1753, 0.0, 0.0], [-4.0877, 7.08, 0.0], [0.0, 0.0, 42.0]], "atoms_A": [["Si", 0.742, 3.54, 8.707], ["Si", 4.829, 1.18, 8.707], ["Si", -3.346, 5.9, 8.707], ["Si", 7.434, 1.18, 8.707], ["Si", -0.742, 5.9, 8.707], ["Si", 3.346, 3.54, 8.707], ["Nb", -2.044, 3.54, 8.707], ["Nb", 2.044, 1.18, 8.707], ["Nb", 2.044, 5.9, 8.707], ["Si", -2.695, 7.028, 6.5], ["Si", 1.393, 4.668, 6.5], ["Si", 5.48, 2.308, 6.5], ["Si", -1.393, 4.772, 6.5], ["Si", 2.695, 2.412, 6.5], ["Si", 6.783, 0.052, 6.5], ["Nb", 0.0, 2.36, 6.5], ["Nb", 4.088, 0.0, 6.5], ["Nb", 4.088, 4.72, 6.5], ["Nb", 2.039, 5.901, 32.386], ["Nb", -2.049, 3.541, 32.386], ["Nb", 2.039, 1.181, 32.386], ["Si", -0.656, 1.234, 32.386], ["Si", -0.656, 5.954, 32.386], ["Si", 3.431, 3.594, 32.386], ["Si", 4.734, 1.129, 32.386], ["Si", 4.734, 5.849, 32.386], ["Si", 0.646, 3.489, 32.386], ["Nb", 6.126, 1.181, 34.593], ["Nb", -2.049, 5.901, 34.593], ["Nb", 2.039, 3.541, 34.593], ["Si", 4.734, 3.594, 34.593], ["Si", 0.646, 1.234, 34.593], ["Si", 0.646, 5.954, 34.593], ["Si", 3.431, 5.849, 34.593], ["Si", -0.656, 3.489, 34.593], ["Si", 3.431, 1.129, 34.593], ["Si", 0.553, 3.754, 15.349], ["Si", 4.943, 1.297, 15.36], ["Si", 4.78, 5.82, 15.345], ["Si", 7.611, 0.946, 15.35], ["Si", -0.722, 5.972, 15.334], ["Si", 3.249, 3.464, 15.359], ["Nb", 6.077, 3.576, 15.447], ["Nb", 2.091, 1.162, 15.537], ["Nb", 2.042, 5.894, 15.18], ["Si", -2.683, 7.042, 13.13], ["Si", 1.397, 4.659, 13.046], ["Si", 5.511, 2.331, 13.147], ["Si", -1.404, 4.766, 13.116], ["Si", 2.665, 2.378, 13.159], ["Si", 6.777, 0.05, 13.045], ["Nb", 0.001, 2.355, 13.179], ["Nb", 4.1, 0.012, 13.128], ["Nb", 4.08, 4.707, 13.117], ["Si", 6.797, 2.311, 10.925], ["Si", -1.385, 7.026, 10.916], ["Si", 2.701, 4.659, 10.898], ["Si", 1.379, 2.407, 10.928], ["Si", 5.472, 0.061, 10.901], ["Si", -2.704, 4.775, 10.91], ["Nb", 0.011, 0.001, 10.895], ["Nb", -0.011, 4.719, 10.898], ["Nb", 4.087, 2.359, 10.924], ["N", -0.305, 3.768, 16.973], ["N", 5.006, 4.953, 16.972], ["N", 2.037, 5.941, 17.255], ["N", -0.922, 6.852, 16.987], ["N", 0.266, 0.957, 16.994], ["N", 5.47, 1.903, 17.019], ["N", 2.698, 2.823, 17.028], ["Ti", 0.885, 2.552, 18.117], ["Ti", 6.117, 3.548, 18.248], ["Ti", 3.204, 4.592, 18.049], ["Ti", 0.309, 5.59, 18.088], ["Ti", -2.658, 6.585, 18.152], ["Ti", 6.69, 0.524, 18.173], ["Ti", 3.787, 1.488, 18.122], ["N", 1.439, 4.22, 19.332], ["N", -1.457, 5.229, 19.351], ["N", 3.798, 6.238, 19.343], ["N", 4.958, 0.189, 19.352], ["N", 2.034, 1.196, 19.317], ["N", -0.885, 2.203, 19.36], ["N", 4.373, 3.227, 19.358], ["Ti", 2.648, 2.893, 20.52], ["Ti", -0.298, 3.872, 20.568], ["Ti", 4.957, 4.931, 20.567], ["Ti", 2.037, 5.896, 20.545], ["Ti", -0.887, 6.904, 20.512], ["Ti", 0.279, 0.874, 20.523], ["Ti", 5.528, 1.858, 20.596], ["N", 3.203, 4.547, 21.75], ["N", 0.277, 5.585, 21.751], ["N", -2.634, 6.591, 21.735], ["N", 6.721, 0.523, 21.751], ["N", 3.78, 1.519, 21.74], ["N", 0.876, 2.553, 21.738], ["N", -2.053, 3.55, 21.777], ["Ti", 4.373, 3.245, 22.947], ["Ti", 1.478, 4.235, 23.012], ["Ti", -1.448, 5.226, 22.963], ["Ti", 3.762, 6.263, 22.939], ["Ti", 4.971, 0.187, 22.998], ["Ti", 2.032, 1.185, 22.846], ["Ti", -0.905, 2.183, 22.992], ["N", 5.054, 4.97, 24.097], ["N", 2.039, 5.912, 23.84], ["N", -0.982, 6.874, 24.11], ["N", 0.296, 0.932, 24.09], ["N", 5.461, 1.856, 24.11], ["N", 2.693, 2.882, 24.117], ["N", -0.303, 3.815, 24.071], ["Nb", 2.037, 5.91, 25.907], ["Nb", 6.113, 3.488, 25.557], ["Nb", 2.062, 1.256, 25.65], ["Si", -0.496, 1.088, 25.742], ["Si", -0.557, 6.136, 25.728], ["Si", 3.348, 3.483, 25.753], ["Si", 4.787, 1.266, 25.774], ["Si", 4.624, 5.689, 25.73], ["Si", 0.522, 3.65, 25.748], ["Nb", 6.148, 1.176, 27.968], ["Nb", -2.05, 5.896, 27.895], ["Nb", 2.022, 3.543, 27.977], ["Si", 4.756, 3.588, 27.966], ["Si", 0.684, 1.234, 27.948], ["Si", 0.649, 5.963, 28.049], ["Si", 3.419, 5.838, 28.048], ["Si", -0.697, 3.499, 27.94], ["Si", 3.42, 1.126, 27.985], ["Nb", 4.082, 2.362, 30.192], ["Nb", 0.003, 0.006, 30.187], ["Nb", -0.014, 4.718, 30.192], ["Si", 5.384, 0.02, 30.187], ["Si", 5.393, 4.728, 30.159], ["Si", 1.297, 2.37, 30.185], ["Si", -1.307, 2.356, 30.18], ["Si", -1.318, 7.069, 30.162], ["Si", 2.781, 4.705, 30.19]]}, "run_times": ["r²SCAN relaxation of a bulk crystal, in our DFT code (9 atoms): 15 s on 16 vCPUs (AMD EPYC 9755).", "r²SCAN relaxation of a bulk crystal, in our DFT code (2 atoms): 5 s on 8 vCPUs (AMD EPYC).", "r²SCAN relaxation of the bulk crystals on their common plane lattice, in our DFT code (9 atoms): 33 s on 16 vCPUs (AMD EPYC).", "search for the stack's forms with the learned potentials PET-MAD-XS and PET-MAD, 2 runs (139 atoms): 879 to 902 s each on 16 vCPUs (AMD EPYC).", "r²SCAN relaxation of the stack, in our DFT code, 5 runs (136 to 139 atoms): 395 to 805 s each on 16 vCPUs (AMD EPYC, Intel Xeon).", "r²SCAN single point of a strained bulk crystal, in our DFT code (9 atoms): 57 s on 16 vCPUs (Intel Xeon).", "r²SCAN single point, in our DFT code, 2 runs (139 atoms): 2,508 to 5,135 s each on 32 vCPUs (Intel Xeon).", "r²SCAN relaxation of one of the parted halves, in our DFT code, 4 runs (45 to 94 atoms): 62 to 574 s each on 16 vCPUs (AMD EPYC, Intel Xeon).", "r²SCAN single point, in our DFT code, 4 runs (45 to 94 atoms): 970 to 3,158 s each on 16 vCPUs (AMD EPYC, Intel Xeon).", "PBEsol relaxation of a bulk crystal, in our DFT code (9 atoms): 28 s on 16 vCPUs (Intel Xeon).", "PBEsol single point, in our DFT code, 4 runs (45 to 94 atoms): 146 to 791 s each on 16 vCPUs (AMD EPYC, AMD EPYC 9R45, Intel Xeon).", "RPBE relaxation of a bulk crystal, in our DFT code (9 atoms): 31 s on 16 vCPUs (AMD EPYC 9755).", "RPBE single point, in our DFT code, 4 runs (45 to 94 atoms): 160 to 744 s each on 16 vCPUs (AMD EPYC, Intel Xeon).", "PBEsol single point, in our DFT code (139 atoms): 35 s on one H100.", "RPBE single point, in our DFT code (139 atoms): 34 s on one H100.", "r²SCAN transmission in our DFT code, 2 runs (301 atoms): 118 to 123 s each on one H100.", "PBEsol transmission in our DFT code, 2 runs (301 atoms): 106 to 341 s each on one H100.", "LAK transmission in our DFT code (301 atoms): 141 s on one H100."]}